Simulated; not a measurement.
{"material": "amorphous SiO₂/largely crystalline HfO₂ with an oxide layer of 75% Li and 25% Y", "family": "dipole layers between amorphous silica and largely crystalline hafnia", "design": {"dopant": "Y", "codopant": "Li", "share": 75}, "added_cations_1e14_per_cm2": {"Li": 5.44, "Y": 1.81}, "method": "Learned potentials made this structure. NEP89 quenched the two films, and PET-MAD relaxed them, and then, with every mass set to 25 u, melted the middle of the stack at 5000 K, held it at 3200 K for 4.5 ps, cooled it to 1400 K in 9 ps and then to 100 K, and relaxed it. r²SCAN at 500 eV (PAW, Γ point, dipole correction) then relaxed it for up to 12 steps, towards 0.12 eV/Å. Atoms tagged 0 stayed where the potentials put them, and those tagged 2 moved as one body. The undoped stacks' and crystalline oxides' values were calculated beforehand in the DFT code, with the same PAW files. A threshold shift is the vacuum step of a blank, which is the same stack with a layer of HfO₂, less this stack's.", "check_against_measurements": "This method missed its check: for six elements, differences between mean shifts were 0.32 V off, where 0.25 was allowed and predicting no change gives 0.44. That supports a large change's direction, and not its size. The other quantities are unchecked. No measured shift was compared for Li. Measured with Y alone, in other stacks: −0.14 V for 0.1 nm of its oxide, and −0.22 V for 0.7 nm (Zheng et al., IEEE Transactions on Electron Devices, 2022).", "limits": "There is no silicon channel, gate metal or fixed charge, and the layer was put at the interface by hand. The potentials have no explicit long-range electrostatics. PET-MAD's energies favour large dipoles more than r²SCAN's do, so it probably exaggerates differences between layers. The slab's free faces can set its gap. The melt's height is fixed by an assumed volume for each oxide, which the added thickness mostly repeats.", "note": "This is one small glass. Its step scatters from glass to glass by 0.6 to 1.2 V, depending on the layer, so only the mean of many is a prediction. A state's shares are as the DFT code divides it among the atoms, and another division would give other shares.", "zero_of_the_shifts": "The blank only adds HfO₂ to HfO₂, which should shift nothing, yet its vacuum step lies 0.26 ± 0.05 V from that of the stack with no layer, for an unknown cause. So the zero of these shifts is unsure by about that much, and those from the blank were mostly more negative than the measured ones.", "threshold_shift_of_all_cells_V": {"mean": -0.751, "standard_error": 0.082, "cells": 127, "mean_from_the_stack_with_no_layer": -0.49}, "r2SCAN": {"vacuum_step_hafnia_less_silica_eV": -0.595, "slab_gap_eV": 4.314, "highest_filled_state_shares": {"Si": 0.0, "O": 0.94, "Hf": 0.05, "Y": 0.0, "Li": 0.01}, "lowest_empty_state_shares": {"Si": 0.09, "O": 0.57, "Hf": 0.13, "Y": 0.15, "Li": 0.05}, "threshold_shift_V": -1.01, "largest_force_left_eV_per_angstrom": 0.087, "dopants": {"Li": {"effective_coordination_number": 3.06, "oxygen_bond_angstrom": 1.936, "share_of_its_oxygens_on_Si": 0.5, "share_of_its_oxygens_on_Hf": 0.5}, "Y": {"effective_coordination_number": 4.94, "oxygen_bond_angstrom": 2.253, "share_of_its_oxygens_on_Si": 0.9, "share_of_its_oxygens_on_Hf": 0.4}}, "Si_O_Si_bridges": 42, "oxygens_on_one_Si": 12, "O_O_bonds": 0}, "structure_from_the_learned_potentials": {"cell_angstrom": [10.5, 10.5, 28.0], "elements": "Si Si O O Si O O Si O Si Si Si O O O O Si Si O O O O Si O O O O O Si O Si O O O O O Si O Si O Si O O O O O O O O O Si O Si Si Si Si O Si O O O O O Si Si O O O O O O Si O Hf O Hf O O O O O O O O O Hf O Hf Hf O O O O O O Hf Hf O Hf Hf O O O O O O Hf Hf O Hf Hf Hf O O Hf O Hf O O Hf O Hf O O Hf Hf O Hf O O O O O O Hf O O O O Hf O Hf O O Y O Li O Li O O Y Li Li O Li O Li", "tags": "01100001000110100010110101011010010101101011100000010111000111101101010122212111112121121221121211112112222111212221222222221211222111221122111111111111111111", "positions_angstrom": [[4.136, 7.156, 6.379], [5.116, 7.266, 12.206], [7.072, 0.324, 12.963], [8.192, 3.64, 8.697], [0.783, 10.255, 6.031], [3.46, 0.611, 9.063], [5.888, 6.121, 8.597], [3.379, 4.983, 12.462], [10.328, 5.417, 7.976], [1.398, 2.364, 6.524], [1.23, 7.497, 5.95], [7.575, 7.189, 13.948], [0.761, 10.248, 9.685], [1.045, 3.868, 6.1], [4.925, 2.232, 10.181], [9.166, 0.664, 8.896], [3.33, 0.616, 7.455], [4.938, 7.411, 8.994], [2.977, 3.779, 13.48], [4.761, 0.127, 6.916], [8.207, 5.621, 13.654], [8.704, 8.284, 14.013], [5.347, 4.935, 7.575], [3.129, 0.966, 11.72], [4.253, 4.158, 8.484], [6.759, 7.402, 12.463], [7.31, 9.97, 7.132], [1.204, 6.25, 9.965], [10.373, 9.124, 10.453], [4.71, 5.647, 6.26], [7.626, 3.699, 10.298], [0.608, 2.029, 7.905], [0.932, 1.259, 5.395], [0.36, 2.157, 10.576], [3.703, 7.352, 7.938], [3.464, 4.25, 11.0], [5.804, 9.42, 7.2], [6.144, 4.361, 10.348], [9.251, 5.114, 12.499], [8.168, 1.87, 6.75], [0.159, 1.236, 9.288], [9.794, 10.191, 6.627], [8.114, 2.582, 13.957], [5.292, 10.333, 11.011], [2.192, 6.088, 12.402], [0.265, 6.257, 5.506], [1.03, 7.616, 7.579], [5.348, 8.243, 6.132], [2.071, 10.156, 7.049], [5.714, 8.797, 8.704], [7.937, 3.423, 7.124], [7.505, 2.394, 11.344], [8.584, 0.428, 7.374], [4.182, 0.831, 10.469], [4.664, 3.78, 10.012], [1.079, 6.795, 11.492], [6.418, 3.913, 6.947], [10.377, 4.962, 6.413], [2.784, 7.264, 5.522], [4.718, 7.293, 10.598], [1.014, 8.409, 11.424], [8.576, 4.762, 11.07], [10.169, 3.846, 12.998], [0.256, 6.779, 8.744], [7.009, 1.931, 12.918], [9.032, 9.512, 11.219], [2.973, 2.084, 6.826], [9.773, 7.864, 9.47], [0.846, 8.879, 5.18], [10.138, 6.403, 12.141], [8.918, 4.305, 6.169], [9.694, 2.859, 14.299], [3.599, 0.32, 22.756], [10.219, 7.318, 21.293], [6.085, 2.068, 20.993], [8.743, 5.754, 18.627], [6.083, 5.567, 21.0], [4.7, 7.316, 19.155], [5.649, 3.876, 15.466], [7.226, 5.391, 17.36], [4.628, 5.666, 17.224], [4.378, 8.372, 13.05], [0.834, 9.066, 21.0], [7.427, 2.846, 18.043], [0.831, 5.569, 21.006], [0.675, 7.538, 17.31], [2.233, 2.896, 16.133], [2.306, 2.069, 22.385], [4.032, 2.777, 15.051], [8.847, 3.817, 22.761], [8.808, 2.073, 20.797], [2.258, 7.743, 18.547], [7.729, 0.268, 18.12], [3.561, 2.075, 20.801], [0.073, 1.823, 17.194], [10.218, 3.818, 21.29], [3.409, 2.122, 18.657], [9.832, 3.754, 15.59], [0.691, 4.008, 17.149], [9.039, 1.833, 18.567], [6.084, 9.067, 20.998], [10.039, 0.164, 19.254], [9.874, 3.891, 18.941], [3.559, 9.066, 20.804], [3.597, 3.818, 22.759], [8.805, 5.567, 20.804], [2.305, 5.567, 22.39], [3.731, 9.172, 18.631], [4.75, 5.756, 12.758], [8.682, 9.159, 18.687], [2.305, 9.066, 22.388], [1.536, 0.747, 16.112], [8.848, 0.32, 22.751], [8.846, 7.318, 22.763], [7.554, 9.066, 22.386], [10.077, 7.34, 19.166], [10.222, 0.318, 21.284], [6.406, 3.817, 22.811], [3.556, 5.567, 20.803], [7.556, 2.069, 22.381], [3.596, 7.317, 22.758], [4.972, 0.318, 21.286], [6.408, 0.32, 22.811], [1.156, 3.816, 22.817], [3.22, 5.713, 18.619], [7.554, 5.566, 22.388], [7.431, 7.513, 18.644], [5.884, 3.848, 17.453], [1.159, 0.319, 22.811], [1.156, 7.32, 22.82], [6.406, 7.318, 22.813], [4.689, 0.41, 19.224], [9.44, 8.574, 16.998], [2.528, 0.405, 17.854], [4.968, 3.818, 21.286], [8.808, 9.064, 20.803], [4.718, 3.823, 19.152], [9.972, 5.826, 17.099], [0.834, 2.07, 20.998], [4.969, 7.316, 21.287], [4.655, 2.145, 17.056], [5.992, 7.178, 17.23], [0.236, 1.598, 14.162], [2.192, 3.78, 18.692], [4.703, 10.448, 13.17], [3.204, 0.906, 14.709], [8.298, 7.714, 11.153], [6.636, 7.061, 15.253], [5.932, 0.48, 17.721], [1.869, 5.754, 17.065], [1.166, 9.263, 16.049], [1.514, 2.24, 12.372], [7.344, 4.711, 15.16], [8.568, 9.757, 12.973], [5.465, 2.204, 13.396], [9.78, 9.006, 15.286], [5.063, 8.988, 17.17], [7.261, 0.048, 10.95]]}, "structure_after_r2SCAN": {"cell_angstrom": [10.5, 10.5, 28.0], "elements": "Si Si O O Si O O Si O Si Si Si O O O O Si Si O O O O Si O O O O O Si O Si O O O O O Si O Si O Si O O O O O O O O O Si O Si Si Si Si O Si O O O O O Si Si O O O O O O Si O Hf O Hf O O O O O O O O O Hf O Hf Hf O O O O O O Hf Hf O Hf Hf O O O O O O Hf Hf O Hf Hf Hf O O Hf O Hf O O Hf O Hf O O Hf Hf O Hf O O O O O O Hf O O O O Hf O Hf O O Y O Li O Li O O Y Li Li O Li O Li", "tags": "01100001000110100010110101011010010101101011100000010111000111101101010122212111112121121221121211112112222111212221222222221211222111221122111111111111111111", "positions_angstrom": [[4.136, 7.156, 6.379], [5.225, 7.307, 12.152], [7.189, 0.357, 12.879], [8.192, 3.64, 8.697], [0.783, 10.255, 6.031], [3.46, 0.611, 9.063], [5.888, 6.121, 8.597], [3.507, 5.057, 12.408], [10.328, 5.417, 7.976], [1.398, 2.364, 6.524], [1.23, 7.497, 5.95], [7.758, 7.285, 13.724], [0.796, 10.222, 9.559], [1.045, 3.868, 6.1], [5.035, 2.214, 10.072], [9.166, 0.664, 8.896], [3.33, 0.616, 7.455], [4.938, 7.411, 8.994], [3.072, 3.906, 13.455], [4.761, 0.127, 6.916], [8.332, 5.693, 13.499], [8.939, 8.322, 13.736], [5.347, 4.935, 7.575], [3.271, 0.992, 11.673], [4.253, 4.158, 8.484], [6.879, 7.469, 12.269], [7.31, 9.97, 7.132], [1.293, 6.29, 9.901], [10.432, 9.141, 10.397], [4.71, 5.647, 6.26], [7.674, 3.751, 10.276], [0.608, 2.029, 7.905], [0.932, 1.259, 5.395], [0.447, 2.109, 10.556], [3.703, 7.352, 7.938], [3.525, 4.2, 10.999], [5.804, 9.42, 7.2], [6.178, 4.379, 10.352], [9.373, 5.157, 12.366], [8.168, 1.87, 6.75], [0.177, 1.216, 9.269], [9.794, 10.191, 6.627], [8.297, 2.551, 13.892], [5.408, 10.328, 10.933], [2.385, 6.215, 12.3], [0.265, 6.257, 5.506], [1.03, 7.616, 7.579], [5.348, 8.243, 6.132], [2.071, 10.156, 7.049], [5.714, 8.797, 8.704], [7.937, 3.423, 7.124], [7.634, 2.446, 11.297], [8.584, 0.428, 7.374], [4.288, 0.822, 10.412], [4.725, 3.761, 9.99], [1.217, 6.854, 11.421], [6.418, 3.913, 6.947], [10.377, 4.962, 6.413], [2.784, 7.264, 5.522], [4.698, 7.318, 10.582], [1.093, 8.463, 11.354], [8.641, 4.857, 10.956], [10.259, 3.854, 12.808], [0.256, 6.779, 8.744], [7.169, 1.963, 12.853], [9.098, 9.593, 11.124], [2.973, 2.084, 6.826], [9.776, 7.851, 9.475], [0.846, 8.879, 5.18], [10.318, 6.402, 12.075], [8.918, 4.305, 6.169], [9.865, 2.924, 14.162], [3.886, 0.548, 22.411], [10.506, 7.546, 20.948], [6.372, 2.296, 20.648], [9.017, 5.991, 18.293], [6.369, 5.795, 20.655], [4.99, 7.545, 18.82], [5.904, 4.077, 15.18], [7.482, 5.602, 17.057], [4.884, 5.86, 16.928], [4.517, 8.401, 13.033], [1.12, 9.294, 20.655], [7.718, 3.066, 17.683], [1.118, 5.797, 20.661], [0.971, 7.715, 16.984], [2.568, 3.001, 16.084], [2.593, 2.297, 22.04], [4.31, 2.915, 14.871], [9.134, 4.045, 22.416], [9.095, 2.301, 20.452], [2.552, 7.936, 18.211], [8.007, 0.48, 17.776], [3.848, 2.303, 20.456], [0.336, 2.027, 16.932], [10.505, 4.046, 20.945], [3.637, 2.353, 18.316], [10.042, 3.91, 15.377], [0.956, 4.2, 16.913], [9.29, 2.04, 18.261], [6.37, 9.295, 20.652], [10.323, 0.37, 18.909], [10.142, 4.12, 18.625], [3.846, 9.294, 20.459], [3.884, 4.045, 22.414], [9.092, 5.795, 20.459], [2.592, 5.795, 22.044], [3.995, 9.419, 18.302], [4.908, 5.779, 12.672], [8.98, 9.382, 18.334], [2.591, 9.294, 22.043], [1.763, 0.893, 15.878], [9.134, 0.548, 22.406], [9.133, 7.546, 22.418], [7.84, 9.294, 22.04], [10.37, 7.559, 18.819], [10.508, 0.546, 20.939], [6.693, 4.044, 22.466], [3.843, 5.795, 20.458], [7.842, 2.297, 22.036], [3.883, 7.545, 22.413], [5.258, 0.546, 20.941], [6.695, 0.548, 22.466], [1.443, 4.044, 22.472], [3.481, 5.934, 18.31], [7.84, 5.794, 22.043], [7.724, 7.734, 18.322], [6.15, 4.049, 17.159], [1.445, 0.547, 22.466], [1.443, 7.548, 22.475], [6.692, 7.546, 22.468], [4.966, 0.639, 18.883], [9.733, 8.778, 16.652], [2.769, 0.566, 17.609], [5.255, 4.045, 20.94], [9.094, 9.292, 20.458], [4.973, 4.018, 18.822], [10.234, 6.033, 16.763], [1.12, 2.298, 20.652], [5.255, 7.544, 20.942], [4.982, 2.296, 16.775], [6.221, 7.397, 16.981], [0.447, 1.69, 14.043], [2.431, 4.032, 18.473], [4.844, 10.473, 13.124], [3.383, 1.057, 14.518], [8.259, 7.843, 10.918], [6.815, 7.266, 15.01], [6.203, 0.706, 17.387], [2.14, 5.926, 16.744], [1.468, 9.408, 15.726], [1.708, 2.321, 12.267], [7.678, 4.935, 15.115], [8.703, 9.861, 12.869], [5.624, 2.262, 13.277], [10.112, 9.073, 14.921], [5.312, 9.217, 16.829], [7.368, 0.109, 10.877]]}, "run_times": ["melt and quench of 2 cells with the learned potential PET-MAD, 64 runs (158 atoms): 1,985 to 5,179 s each on 4 vCPUs (AMD EPYC, Intel Xeon).", "r²SCAN relaxation, 127 runs (158 atoms): 90 to 595 s each on 16 vCPUs (AMD EPYC, Intel Xeon).", "HSE06 single point, 4 runs (158 atoms): 403 to 1,016 s each on 16 vCPUs (AMD EPYC, Intel Xeon)."]}